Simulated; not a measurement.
{"fragment": "SiH3SiH2", "formula": "Si2H5", "face": "Co(0001)", "about": "Part of a network of reactions for the thermal atomic layer deposition of Co on itself. The slab was cut from the crystal at rev-vdW-DF2's lattice (a = 2.478, c = 4.003 Å), and is 6.0 Å thick, with its lowest 50% of atoms held. It's a magnet in rev-vdW-DF2, with up to 1.7 μB on an atom, and the learned potentials that proposed its structures take no spin. In rev-vdW-DF2's tests of this slab with Cl, CO and an adatom, a finer k-mesh than the energies' moved an energy of adsorption by up to 0.02 eV (1.2%), a wider cell (where the site was the same) by 0.01 eV (0.7%), and more held layers by 0.02 eV (0.9%), where the percentages are of those energies' mean size. r²SCAN+rVV10 makes the clean slab a stronger magnet than rev-vdW-DF2 does (1.80 μB an atom against 1.67), and can stand apart on it: counted from CH₄ and H₂, it puts a C atom 0.67 eV higher, against at most 0.13 on the pure metals without spin.", "method": "Plane-wave PAW DFT. rev-vdW-DF2 made the structures and vibrations, from starts that learned potentials proposed, and r²SCAN+rVV10, optB88-vdW and RPBE are single points on those structures. optB88-vdW is close kin to rev-vdW-DF2, so their agreement shows little, and RPBE has no dispersion, so it binds large fragments too weakly. A star marks what is adsorbed. Each fragment is alone in its cell on a clean face, where a film that grows is crowded and rough. Energies are electronic, with no zero-point energy unless they say so. The slab is Co64, with its lowest 32 atoms held, in a cell of 0.85 nm² by 22.5 Å, with a dipole correction. Its k-mesh is 2×2 shifted for structures and 3×3 shifted for energies, which are extrapolated from a Gaussian smearing of 0.2 eV. Each energy had a search for lower electronic states. rev-vdW-DF2's also tested for a magnet, and the other methods have spin only where it found one. Free molecules and solids were relaxed in rev-vdW-DF2 too, in cells and meshes of their own, and each method has one cutoff for them and the slab. Atoms count as bonded within 1.22 times the sum of their covalent radii plus 0.1 Å, and hollows of different stacking aren't told apart. Wavenumbers are with the slab held still, so by the reduced mass the stretch of a bond to one of its atoms is too low, by up to about half where that atom is much the lighter.", "search": "The learned potential PET-MAD relaxed 40 starts, which were made by docking it at random sites. Another learned potential relaxed 96 more starts. DFT relaxed 3 of the proposed structures.", "known_errors": ["Against 9 binding energies of H, O and small molecules on Ru, Rh and Ir, derived from measurements, the mean absolute error was 0.33 eV (29% of the mean size) in rev-vdW-DF2, 0.49 (43%) in r²SCAN+rVV10, 0.33 (29%) in optB88-vdW and 0.29 (25%) in RPBE. In rev-vdW-DF2, all of them were too strong. RPBE's error is mostly that of NH₃ and two alkanes, which it binds too weakly or not at all. In rev-vdW-DF2, 7 differences between them of over 0.2 eV (0.61 on average) were 25% off, and 100% had the right sign. So rev-vdW-DF2 missed our pass mark (0.2 eV and 25%, with differences under 50% off and 85% right in sign). Trends between faces are barely tested. No measured case had a halogen, a precursor or a large ligand, or was on Mo or a compound.", "A random 75 early fragments were searched again, about three times as hard and from another seed. In rev-vdW-DF2 that found a state over 0.1 eV lower (3% of a mean formation energy) in 6 of them, by at most 0.8 eV. The larger ones among them had had about 50 to 65 starts on PET-MAD, where later ones have 112."], "first_starts_that_became_something_else_on_PET-MAD": {"SiHSi* + 4 H*": 21, "SiH3Si* + 2 H*": 14, "SiH* + 4 H* + Si*": 3, "2 SiH* + 3 H*": 2}, "outcome": "No minimum was found in which it stays whole. In rev-vdW-DF2 the lowest of its starts relaxed to 2 SiH2* + H*.", "run_times": ["a search for a fragment's poses with the learned potential PET-MAD (71 atoms): 175 s on 16 vCPUs (AMD EPYC).", "relaxations with a learned potential, and not DFT (71 atoms): 20 s on one shared H100.", "rev-vdW-DF2 relaxation of a slab, 4 runs (64 to 71 atoms): 82 to 672 s each on 16 vCPUs (AMD EPYC, Intel Xeon).", "rev-vdW-DF2 single point on a slab, with a search for lower electronic states, 2 runs (64 atoms): 138 to 294 s each on 16 vCPUs (Intel Xeon).", "r²SCAN+rVV10 single point on a slab, with a search for lower electronic states (64 atoms): 241 s on 16 vCPUs (AMD EPYC).", "optB88-vdW single point on a slab, with a search for lower electronic states (64 atoms): 277 s on 16 vCPUs (Intel Xeon).", "RPBE single point on a slab, with a search for lower electronic states (64 atoms): 124 s on 16 vCPUs (AMD EPYC)."]}